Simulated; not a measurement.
{"formula": "NiPt2", "space_group": "I4/mmm", "property": "magnetic ground state among collinear orders", "method": {"name": "r²SCAN", "program": "dft", "known_error": "On metals of V to Ni other than oxides and halides in our tests, it told rightly whether a magnet has a net moment or is an antiferromagnet in 82 of 96, made strong magnets' net moments 14% too large on average, and gave moments to 13 of 22 that have no magnetic order. Its competing phases and elements may have used one too. Put on one zero, their energies agreed within 0.13 meV per atom in nine of ten, but about one magnetic run in fifty ended in another state."}, "notes": ["The moments are spins alone, and a site's is that within a sphere whose radius is about 0.4 of its atom's shortest bond.", "The values with spin–orbit coupling rest on a further run, with no atom moved and the spins started along c. All the others leave it out.", "Moments that are too large can reverse the polarisation's sign, as they do in iron.", "In our tests r²SCAN made most magnetic metals' net moments too large, a few by over half. A weak moment can be several times too large, and even a large one may not be real."], "caution": "Some of these results are doubtful; see the notes after them.", "structure": {"cell": {"a": 2.738, "c": 11.101}, "sites": [["Ni", "2a", 0, 0, 0], ["Pt", "4e", 0, 0, 0.3438]], "relaxed_in": "r²SCAN", "starting_structure": "a calculated one from the Alexandria database"}, "values": {"magnetic_order": "ferromagnetic", "kind_of_order_is_decided_in_this_method": true, "net_moment_μB_per_formula_unit": 1.68, "magnetisation_T": 0.47, "site_moments_μB": {"Ni": 1.08, "Pt": 0.34}, "spin_polarisation_at_fermi_level_percent": -50, "with_spin_orbit": {"sizes_of_spin_moments_μB": {"Ni": 1.02, "Pt": 0.31}, "net_spin_moment_μB_per_formula_unit": 1.56}, "without_it_on_the_same_k_points": {"sizes_of_spin_moments_μB": {"Ni": 1.07, "Pt": 0.33}, "net_spin_moment_μB_per_formula_unit": 1.64}, "list_of_orders": [{"order": "parallel spins", "energy_meV_per_magnetic_atom": 0}, {"order": "spins opposed in none of the Ni–Ni pairs at 2.74 Å and half at 5.88 Å", "energy_meV_per_magnetic_atom": 13.8}, {"order": "spins opposed in none of the Ni–Ni pairs at 2.74 Å and all at 5.88 Å", "energy_meV_per_magnetic_atom": 15.8}, {"order": "spins opposed in half of the Ni–Ni pairs at 2.74 Å and half at 5.88 Å", "energy_meV_per_magnetic_atom": 63}, {"order": "spins opposed in all of the Ni–Ni pairs at 2.74 Å and half at 5.88 Å", "energy_meV_per_magnetic_atom": 76}]}, "ground_state": {"method": "r²SCAN", "program": "dft", "energy_above_hull_meV_per_atom": 0}, "notes_on_the_results": {"notes": ["By their coarse meshes of k-points, the list's energies can be several meV off.", "The polarisation is averaged over about 0.1 eV, and is negative since it favours the minority spin.", "This is the lowest state found from nine collinear starts. The list's distances and energies, per Ni, are from rougher runs with fewer k-points, on the structure relaxed from parallel spins. With the two compared states relaxed and with the full k-points, the best other state of short period lies 9.6 meV per Ni higher. An order that turns over less often, as with two layers up and two down, lies closer to parallel spins, at +4.8 meV per Ni with the full k-points, but isn't counted as the best other state. The list leaves out further states, from +77 up."]}}